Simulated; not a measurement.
{"formula": "MnFe6B2", "space_group": "Immm", "property": "plasma frequency and Fermi velocity", "method": {"name": "r²SCAN", "program": "The DFT code and BoltzTraP2 26.3.1", "known_error": "In our tests on 28 metals, its plasma frequencies missed the measured ones by 13% in the median and were mostly too high, most of all in the magnets Fe and FeSn, at 1.7 and 2.6 times the measured."}, "notes": ["BoltzTraP2 interpolated the bands from 3736 irreducible k-points. The sums over the Fermi surface are at 300 K, without spin–orbit coupling. The plasma frequency is Drude's, unscreened. All electrons are taken to have one mean free path λ, which isn't calculated. Correlations that make electrons heavier are left out.", "These are the figures of the magnetic order that is given, and can change much with that order.", "The remaining notes are on the crystal's structure and ground state.", "r²SCAN puts the magnetic metals Cr, Fe and Co too low in energy beside many of their compounds, so one that has been made can seem unstable, most of all where that element is among its competing phases.", "r²SCAN can give a metal moments that are too large, or that the real one lacks, and can choose the wrong order."], "structure": {"cell": {"a": 6.776, "b": 6.996, "c": 7.882}, "sites": [["Mn", "2a", 0, 0, 0], ["Mn", "2c", 0.5, 0.5, 0], ["Fe", "8l", 0, 0.217, 0.246], ["Fe", "8m", 0.2999, 0, 0.3193], ["Fe", "8n", 0.2904, 0.1966, 0], ["B", "4g", 0, 0.3438, 0], ["B", "4j", 0.5, 0, 0.1122]], "relaxed_in": "r²SCAN", "starting_structure": "a calculated one from the Alexandria database"}, "values": {"plasma_frequency_eV": 2.62, "rms_fermi_velocity_1e5_m_per_s": 2.36, "resistivity_times_mean_free_path_1e-16_ohm_m2": 20.2, "lowest_plasma_frequency_eV": 2.34, "highest_plasma_frequency_eV": 2.8, "resistivity_times_mean_free_path_along_best_axis_1e-16_ohm_m2": 16.8, "resistivity_times_mean_free_path_along_worst_axis_1e-16_ohm_m2": 23.8, "spin_polarisation_of_current_percent": 44}, "ground_state": {"method": "r²SCAN", "program": "dft", "energy_above_hull_meV_per_atom": 148, "magnetic_order": "ferromagnetic"}, "notes_on_the_results": {"notes": ["The plasma frequency is 2.80 eV along b, 2.70 along a and 2.34 along c, with a root mean square of 2.62.", "The resistivity times λ is 16.8 × 10⁻¹⁶ Ω m² along b, 21.3 along a and 23.8 along c, with a harmonic mean of 20.2.", "The mean plasma frequency is 2.23 eV for the majority spin and 1.39 eV for the minority spin, which add in squares. In these sums the two spins have 0.15 and 0.34 states per eV and atom, with root-mean-square velocities of 3.61 and 1.50 × 10⁵ m/s. With one relaxation time, the current's spin polarisation is 44%, in favour of the majority spin."]}, "run_times": {"this_property": ["r²SCAN single point with band energies, 31 runs (18 atoms, 500 k-points, spin-polarised): from 30 s (bands at 160 k-points) to 3.6 min (bands at 267 k-points) on 16 vCPUs, summing to 34 min.", "BoltzTraP2, band interpolation and Boltzmann transport, 4 runs (18 atoms, 20 bands): from 7 s (216 irreducible k-points) to 18 s (1,331 irreducible k-points) on 4 vCPUs (Intel Xeon), summing to 43 s.", "BoltzTraP2, band interpolation and Boltzmann transport (18 atoms, 20 bands, 3,736 irreducible k-points): 63 s on 32 vCPUs (AMD EPYC).", "Together these used 9.8 vCPU-hours."]}}